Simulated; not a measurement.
{"formula": "CrCo2", "space_group": "Cmcm", "property": "altermagnetism and spin splitting", "method": {"name": "r²SCAN", "program": "dft", "known_error": "Its classing of a given order agreed with a second analysis for all 137 antiferromagnets in our tests, so it is as sure as the calculated order and structure."}, "notes": ["The remaining notes are on the crystal's structure and ground state.", "r²SCAN puts the magnetic metals Cr, Fe and Co too low in energy beside many of their compounds, so one that has been made can seem unstable, most of all where that element is among its competing phases.", "r²SCAN can give a metal moments that are too large, or that the real one lacks, and can choose the wrong order."], "caution": "The crystal's structure or ground state is in some doubt; see the notes after the results.", "values": {"is_altermagnet": false, "largest_spin_moment_within_a_sphere_μB": 1.95}, "structure": {"cell": {"a": 2.562, "b": 12.79, "c": 4.053}, "sites": [["Cr", "4c", 0, 0.1065, 0.25], ["Co", "4c", 0, 0.4419, 0.25], ["Co", "4c", 0, 0.7755, 0.25]], "relaxed_in": "r²SCAN", "starting_structure": "a calculated one from the Alexandria database"}, "ground_state": {"method": "r²SCAN", "program": "dft", "energy_above_hull_meV_per_atom": 242, "magnetic_order": "antiferromagnetic"}, "notes_on_the_results": {"notes": ["In the calculated order, spins are opposed in half of the Co1–Cr pairs at 2.47 Å and in half of the Co1–Co2 pairs at 2.48 Å. An element's sites are numbered as they come in the structure. The real crystal's pattern can be another.", "It isn't an altermagnet, since a translation takes one spin's atoms to the other's, which makes the two spins' bands the same at every k-point. None of the orders that were searched is one.", "The remaining notes are on the crystal's structure and ground state.", "Learned potentials relaxed some other structures of this formula and put them higher, and DFT didn't calculate them, so one may still be lower.", "In its magnetic order, a distortion strains the crystal by up to 0.3% and shifts atoms by up to 0.07 Å, which is averaged out in the structure that is given."]}}